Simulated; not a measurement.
{"formula": "CaPb3", "space_group": "Pm-3m", "property": "Seebeck coefficient against doping and temperature", "of": {"carriers": "holes"}, "method": {"name": "Boltzmann equation at a constant relaxation time, on HSE06's bands with spin–orbit coupling, as our own script fitted them to its levels and r²SCAN's", "program": "The DFT code and BoltzTraP2 26.3.1", "known_error": "In our tests on five undoped semimetals at 300 K, it had the wrong sign in two, and missed the measured coefficients by 8 to 79 μV/K, while it gave another, Fe₂VAl, a false gap of about 1 eV. In later tests with the DFT code on ScAs and WSi₂, whose bands overlap by over 1 eV, it had the right signs, and missed their small coefficients by up to 7 μV/K. Our only test on a doped crystal whose bands overlap by over 0.1 eV in r²SCAN was Cu₃SbSe₄, which is really a semiconductor, and there it missed measured coefficients by up to 370 μV/K."}, "notes": ["Each mass is that of one parabolic band with as many holes and the same conductivity or Seebeck coefficient. Those are of the holes alone, and count the undoped crystal's own among them.", "While one sign of carrier conducts, the coefficient depends on how the relaxation time changes with energy, and not on its length. The second set of values has scattering in proportion to the density of states, which in doped crystals missed measurements by more, nearly always falling short, and sometimes had the wrong sign. Among undoped semimetals it had the measured sign in CoSi, NbP, NbAs, TaAs and ScAs, but on r²SCAN's bands not in Fe₂VAl.", "Doping only moves the Fermi level in the static crystal's bands, which is crude at 10²¹ per cm³. Phonon drag and polarons are left out, and whether the crystal can be so doped or so heated isn't calculated."], "caution": "Some of these results are doubtful; see the notes after them.", "structure": {"cell": {"a": 4.914}, "sites": [["Ca", "1a", 0, 0, 0], ["Pb", "3c", 0, 0.5, 0.5]], "relaxed_in": "r²SCAN", "starting_structure": "a measured one from the Crystallography Open Database"}, "values": {"net_doping_per_cm3": [1e+18, 1e+19, 1e+20, 1e+21], "seebeck_coefficient_microvolt_per_K": {"300 K": [-13, -13, -13, 3], "600 K": [-28, -28, -25, 9], "900 K": [-27, -27, -24, 10]}, "seebeck_coefficient_with_scattering_by_density_of_states_microvolt_per_K": {"300 K": [8, 8, 5, -1], "600 K": [12, 12, 11, 2], "900 K": [11, 11, 11, 4]}, "conductivity_over_relaxation_time_1e18_per_ohm_m_s": {"300 K": [280, 280, 270, 250], "600 K": [290, 290, 290, 270], "900 K": [320, 320, 310, 300]}, "undoped_seebeck_coefficient_microvolt_per_K": {"300 K": -13, "600 K": -28, "900 K": -27}, "undoped_seebeck_coefficient_with_scattering_by_density_of_states_microvolt_per_K": {"300 K": 8, "600 K": 12, "900 K": 11}, "undoped_conductivity_over_relaxation_time_1e18_per_ohm_m_s": {"300 K": 280, "600 K": 290, "900 K": 320}, "undoped_carriers_of_each_sign_per_cm3": {"300 K": 1.1e+21, "600 K": 1.2e+21, "900 K": 1.3e+21}, "fermi_level_below_the_valence_band_top_eV": {"300 K": [2.07, 2.07, 2.08, 2.2], "600 K": [2.08, 2.08, 2.09, 2.2], "900 K": [2.09, 2.1, 2.1, 2.19]}, "conductivity_mass_in_electron_masses": {"300 K": [0.32, 0.32, 0.32, 0.26], "600 K": [0.3, 0.3, 0.3, 0.25], "900 K": [0.27, 0.27, 0.27, 0.24]}, "seebeck_mass_in_electron_masses": {"300 K": [0.41, 0.41, 0.46, 1.7], "600 K": [0.81, 0.82, 0.88, 1.6], "900 K": [1.0, 1.0, 1.1, 1.5]}, "highest_power_factor_over_relaxation_time_1e10_W_per_m_K2_s": {"300 K": 0.27, "600 K": 2.4, "900 K": 3.1}, "doping_at_that_power_factor_per_cm3": {"300 K": 1e+21, "600 K": 1e+21, "900 K": 1e+21}, "seebeck_coefficient_at_that_power_factor_microvolt_per_K": {"300 K": 3, "600 K": 9, "900 K": 10}, "overlap_of_these_bands_eV": 2.64}, "ground_state": {"method": "r²SCAN", "program": "dft", "energy_above_hull_meV_per_atom": 0, "magnetic_order": "none"}, "notes_on_the_results": {"notes": ["The bands are r²SCAN's, corrected by a fit to HSE06's own levels at 76 k-points. Near the edges the fit misses a point that is left out of it by about 12 meV, on average.", "The bands have an overlap of 2.64 eV, against an overlap of 2.39 eV in r²SCAN with spin–orbit coupling. A narrow gap or an overlap can change much with the method, and these results with it.", "Within 0.3 eV of their top, the valence bands have maxima at Γ (one valley).", "BoltzTraP2 interpolated the bands from 674 k-points that symmetry leaves distinct, and misses further points in and around the overlap by about 9 meV.", "If the real crystal has a gap, even HSE06 may leave it too narrow or closed, since the structure was relaxed without one, which can move the bonds that set it.", "The undoped crystal's own electrons and holes change the coefficient by 10 μV/K or more up to 10²⁰ per cm³ at 300 K, up to 10²¹ at 600 K and up to 10²¹ at 900 K, and the second set's often at heavier doping and lower temperature too. Those values, of which some even have their sign reversed, hang on the overlap, and on giving electrons and holes the same relaxation time.", "The undoped values hang on the overlap, and the coefficient above all on the assumption that electrons and holes have the same relaxation time. At 300, 600 and 900 K the two sets disagree even in its sign, so the bands alone don't settle it.", "The highest power factor is sought among the dopings of 10¹⁷ to 10²¹ per cm³ that give the coefficient the carriers' own sign, and leave the Fermi level within 0.5 eV of the overlap. At 300, 600 and 900 K it is still rising at one of those limits. At 300, 600 and 900 K its coefficient is under 100 μV/K in size, so the carriers' own conduction of heat would leave a poor thermoelectric.", "The remaining notes are on the crystal's structure and ground state.", "Learned potentials relaxed some other structures of this formula and put them higher, and DFT didn't calculate them, so one may still be lower."]}, "run_times": {"this_property": ["r²SCAN+SOC single point with band energies, 3 runs (4 atoms, 500 k-points): from 10 s (bands at 8 k-points) to 15 s (bands at 28 k-points) on 4 vCPUs (AMD EPYC), summing to 37 s.", "r²SCAN+SOC single point with band energies, 6 runs (4 atoms, 500 k-points): from 8 s (bands at 52 k-points) to 14 s (bands at 132 k-points) on 16 vCPUs (AMD EPYC), summing to 72 s.", "Gaussian-process model of a hybrid's correction to the bands, 4 runs: 2 s each on 4 vCPUs (AMD EPYC), summing to 8 s.", "HSE06+SOC single point with band energies, 3 runs (4 atoms, 54 k-points, light settings): from 30 s (bands at 20 k-points) to 34 s (bands at 28 k-points) on 16 vCPUs (AMD EPYC), summing to 95 s.", "BoltzTraP2, band interpolation and Boltzmann transport (4 atoms, 11 bands, 674 irreducible k-points): 26 s on 4 vCPUs (AMD EPYC).", "BoltzTraP2, band interpolation and search for valleys (4 atoms, 11 bands, 674 irreducible k-points): 25 s on 4 vCPUs (AMD EPYC).", "Together these used 51 vCPU-minutes."]}}